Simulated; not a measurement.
{"formula": "Ir3Ge2P2", "space_group": "P2_1/c", "property": "Mössbauer parameters", "of": {"nucleus": "193Ir"}, "method": {"name": "r²SCAN", "program": "dft", "known_error": "These runs use's own PAW data, which differ from the ground state's."}, "notes": ["Spin–orbit coupling is left out, which can move the gradients at and beside Ir. In our tests it moved some heavy elements' by next to nothing, and Bi's in Bi₂Se₃ by over half."], "structure": {"cell": {"a": 6.33, "b": 6.326, "c": 6.271, "beta": 112.39}, "sites": [["Ir", "2a", 0, 0, 0], ["Ir", "4e", 0.3102, 0.0152, 0.7858], ["Ge", "4e", 0.1258, 0.6478, 0.8994], ["P", "4e", 0.36, 0.1629, 0.1535]], "relaxed_in": "r²SCAN", "starting_structure": "a calculated one from the Alexandria database"}, "values": {"sites": {"Ir1": {"isomer_shift_mm_per_s": 0.24, "quadrupole_splitting_mm_per_s": 2.18, "Vzz_1e21_V_per_m2": 13.0, "asymmetry": 0.75, "Vzz_axis": "at 83° to its shortest bond (to P)"}, "Ir2": {"isomer_shift_mm_per_s": 0.25, "quadrupole_splitting_mm_per_s": 1.22, "Vzz_1e21_V_per_m2": 7.69, "asymmetry": 0.43, "Vzz_axis": "at 21° to its shortest bond (to P)"}}, "mean_isomer_shift_mm_per_s": 0.24}, "ground_state": {"method": "r²SCAN", "program": "dft", "energy_above_hull_meV_per_atom": 96, "magnetic_order": "none"}, "notes_on_the_results": {"notes": ["The parameters are for atoms at rest. Velocities are for the γ ray of 73 keV. The splitting has the sign of eQVzz, for the ground level's tabulated quadrupole moment Q of +751 mb (Stone, IAEA, INDC(NDS)-0833, 2021). A site's number counts its element's sites in the structure's order.", "By Löwdin's projections in the DFT code, Ir1's d orbitals hold 8.06 electrons, and dxy + dx²−y² − (dxz + dyz)/2 − dz² is −0.21, with z along the axis of Vzz; Ir2's d orbitals hold 7.98 electrons, and dxy + dx²−y² − (dxz + dyz)/2 − dz² is −0.01, with z along the axis of Vzz. These counts move charge from anions to cations, so they compare only between sites with like neighbours, and to about 0.03 electron. A positive imbalance makes Vzz more positive, but uneven p orbitals, which aren't counted, often outweigh it.", "The isomer shift is against Ir metal, from the density at the nucleus by a straight line that is fitted to the measured shifts of 7 sites. So few sites make the known error itself unsure, and five of them are complex ions, which we calculated in salts of our own choice."]}, "run_times": {"this_property": ["r²SCAN single point with electric field gradients (14 atoms, 810 k-points): 43 s on 16 vCPUs (Intel Xeon).", "r²SCAN single point with electric field gradients on a coarser k-mesh as a check (14 atoms, 392 k-points): 88 s on 4 vCPUs (Intel Xeon).", "r²SCAN single point (14 atoms, 392 k-points): 52 s on 16 vCPUs (Intel Xeon).", "Together these used 31 vCPU-minutes."]}}